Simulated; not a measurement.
{"formula": "Rb2Ag2PuTe4", "space_group": "C2/m", "property": "magnetic ground state among collinear orders", "method": {"name": "r²SCAN+rVV10", "program": "dft", "known_error": "On compounds of Ce, Yb and the actinides in our tests, it told rightly whether a magnet has a net moment or is an antiferromagnet in 29 of 41, and gave moments to 30 of 43 that have no magnetic order."}, "notes": ["The moments are spins alone, and a site's is that within a sphere whose radius is about 0.4 of its atom's shortest bond.", "A label such as Te1 counts that element's sites, in the structure's order.", "The values with spin–orbit coupling rest on a further run, with no atom moved and the spins started along c. All the others leave it out. A small change in an actinide's spin doesn't show that the coupling matters little.", "A partly filled 5f shell has several states in r²SCAN, and a calculation can end in one that is up to 0.1 eV per atom above the lowest, with another gap and another ranking of the magnetic orders.", "The moments on plutonium are the spins alone, without the orbital moment, which opposes the spin and is usually as large or larger. The real moments on plutonium, and their order, may be quite different, or they may vanish. With five 5f electrons plutonium's real moment is about 1 μB at most, and with six it is zero, so a larger spin here doesn't mean a larger real moment.", "The fillings of the 5f orbitals in these states weren't compared, so some of the difference between them may not be a coupling of the spins.", "The ground state's band edges weren't searched for again with spin–orbit coupling, so its gap with that may be too wide. The ground state's two gaps alone don't show whether spin–orbit coupling has inverted the bands."], "caution": "Some of these results are doubtful; see the notes after them.", "structure": {"cell": {"a": 16.35, "b": 4.493, "c": 8.587, "beta": 109.59}, "sites": [["Rb", "4i", 0.133, 0, 0.5707], ["Ag", "4i", 0.3163, 0, 0.0151], ["Pu", "2a", 0, 0, 0], ["Te", "4i", 0.1956, 0, 0.1942], ["Te", "4i", 0.4868, 0, 0.2389]], "relaxed_in": "r²SCAN+rVV10", "starting_structure": "a calculated one from the Alexandria database"}, "values": {"magnetic_order": "antiferromagnetic", "kind_of_order_is_decided_in_this_method": true, "net_moment_μB_per_formula_unit": 0.0, "site_moments_μB": {"Pu": [4.68, -4.68], "Te1": [0.08, -0.08]}, "with_spin_orbit": {"sizes_of_spin_moments_μB": {"Pu": 4.45}}, "without_it_on_the_same_k_points": {"sizes_of_spin_moments_μB": {"Pu": 4.68}}, "list_of_orders": [{"order": "the ground state's order (spins opposed in all of the Pu–Pu pairs at 4.49 Å, half at 8.37 Å and all at 8.64 Å)", "energy_meV_per_magnetic_atom": -34}, {"order": "spins opposed in all of the Pu–Pu pairs at 4.49 Å, half at 8.37 Å and half at 8.64 Å", "energy_meV_per_magnetic_atom": -33}, {"order": "spins opposed in all of the Pu–Pu pairs at 4.49 Å, half at 8.37 Å and none at 8.64 Å", "energy_meV_per_magnetic_atom": -32}, {"order": "spins opposed in none of the Pu–Pu pairs at 4.49 Å, all at 8.37 Å and all at 8.64 Å", "energy_meV_per_magnetic_atom": -24}, {"order": "parallel spins", "energy_meV_per_magnetic_atom": 0}]}, "ground_state": {"method": "r²SCAN+rVV10", "program": "dft", "energy_above_hull_meV_per_atom": 0}, "notes_on_the_results": {"notes": ["By their coarse meshes of k-points, the list's energies can be several meV off.", "Spins are opposed in all of the Pu–Pu pairs at 4.49 Å. The spins form alternating (1 1 −1) layers, 4.0 Å apart.", "This is the lowest state found from nine collinear starts. The list's distances and energies, per Pu, are from rougher runs with fewer k-points, on the structure relaxed from parallel spins. With the two compared states relaxed and with the full k-points, this state lies 48 meV per Pu below parallel spins. The list leaves out further states, from −23 up.", "In r²SCAN+rVV10, a gap as narrow as this crystal's is often half the real one, or less."]}}